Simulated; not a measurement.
{"formula": "TlSc2I6", "space_group": "C2/m", "property": "refractive index and optical absorption", "method": {"name": "r²SCAN+rVV10 by independent particles, moved to HSE06's gap, without excitons, local fields, phonons or spin–orbit coupling", "program": "dft", "known_error": "We have no test on magnets, and in our tests on 54 other crystals with direct gaps over 1.2 eV, it missed the refractive index measured below the gap by 3% on average."}, "notes": ["The onsets share the error of HSE06's gap. We have no test on such magnets, and in our tests on 44 magnetic insulators of 3d metals HSE06 missed the measured gap by 0.7 eV on average.", "The remaining notes are on the crystal's structure and ground state.", "Without a U, the gap in r²SCAN+rVV10 of a compound with moments on an open d shell can be several times too narrow.", "r²SCAN+rVV10 can choose the wrong magnetic order, or give one to a crystal that really has none."], "caution": "Some of these results are doubtful; see the notes after them.", "values": {"refractive_index_at_long_wavelengths": 2.37, "electronic_permittivity": 5.63, "refractive_index_at_589_nm": 1.99, "refractive_index_at_589_nm_by_polarisation": {"along b": 1.51, "at 33° from a": 2.13, "at 34° from c": 2.26}, "birefringence_at_long_wavelengths": 0.376, "birefringence_at_589_nm": 0.745, "abbe_number": null, "onset_of_direct_absorption_at_1_per_μm_eV": 1.33, "onset_above_band_gap_eV": 0.19, "onset_of_direct_absorption_at_10_per_μm_eV": 1.48, "direct_absorption_at_589_nm_per_μm": 0.21, "efficiency_of_an_ideal_solar_cell_0.5_μm_thick_by_direct_absorption_percent": 23.8}, "structure": {"cell": {"a": 7.451, "b": 12.602, "c": 7.697, "beta": 91.35}, "sites": [["Tl", "2a", 0, 0, 0], ["Sc", "4h", 0, 0.3481, 0.5], ["I", "4i", 0.3691, 0, 0.7437], ["I", "8j", 0.1746, 0.1791, 0.2875]], "relaxed_in": "r²SCAN+rVV10", "starting_structure": "a calculated one from the Alexandria database"}, "ground_state": {"method": "r²SCAN+rVV10", "program": "dft", "energy_above_hull_meV_per_atom": 70, "magnetic_order": "antiferromagnetic", "kind_of_order_is_decided_in_this_method": false}, "notes_on_the_results": {"notes": ["Every transition is moved up by 0.63 eV, which makes the least direct gap 1.17 eV, as in HSE06. The band gap in HSE06 is 1.14 eV, and without phonons nothing is absorbed between the two.", "The transition across r²SCAN+rVV10's least direct gap is forbidden or nearly so: its Kane energy 2|p|²/m is under 0.01 eV. The first transition at that point whose mean Kane energy is 1 eV or more lies 2.59 eV higher.", "Some polarisation reaches 1 per μm at 1.30 eV, and at 1.40 eV all of them do, a spread of 0.10 eV. The first polarisation lies at 34° from c and the last at 35° from c, 69° apart.", "Up to 8 eV, the mean ε₂, smoothed by 0.1 eV, has peaks of 7.0 at 1.6 eV, 0.45 at 2.4 eV and 6.3 at 5.3 eV.", "Light of 589 nm lies above the direct gap, so the index there is the real part of a complex one, which we haven't tested and which can change fast with the wavelength. The mean index rises by 0.5277 from 656 to 486 nm, for an Abbe number of 1.9, which doesn't count, since the crystal absorbs at or near those wavelengths.", "Sunlight (AM1.5G) offers 42.9 mA/cm² above the band gap of 1.14 eV, of which a film 500 nm thick on a mirror, with no reflection at its front, absorbs 30.8. With only the radiative loss of a perfect absorber with that gap, a film's efficiency would be 23.8%. That is as uncertain as the absorption near the edge.", "The shift exceeds the gap that it corrects, so the strength of the absorption near the edge is uncertain. Where that absorption is strong, the index is uncertain too, even at long wavelengths. In a magnet one shift for all transitions is crude, and those within an ion's own shell, which colour many such crystals, are missing. If p, d or f levels of Tl and I form a band edge, spin–orbit coupling mixes them, which can brighten a weak or forbidden transition, though not one that parity forbids, and can shrink the spread between polarisations.", "The remaining notes are on the crystal's structure and ground state.", "The crystal's relaxation began in space group P-31m with 9 atoms in the primitive cell, and didn't keep that symmetry.", "The magnetic order is undecided, since the lowest states are too close to rank with confidence.", "The ground state's band edges weren't searched for again with spin–orbit coupling, so its gap with that may be too wide."]}, "run_times": {"this_property": ["HSE06 single point with band energies (18 atoms, 12 k-points, bands at 6 k-points, spin-polarised): 63 s on 32 vCPUs (Intel Xeon).", "r²SCAN+rVV10 single point with independent-particle optics (18 atoms, 72 k-points, 36-point k-mesh for the optics, 277 bands, k·p interpolation between the k-points, spin-polarised): 3.8 min on 16 vCPUs (Intel Xeon).", "r²SCAN+rVV10 single point with independent-particle optics (18 atoms, 72 k-points, 1 k-point for the optics, 52 empty bands, spin-polarised): 93 s on 16 vCPUs (Intel Xeon).", "Together these used 2.0 vCPU-hours."]}}